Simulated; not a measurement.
{"formula": "CoMnSeO6", "space_group": "C2/c", "property": "lattice thermal conductivity", "of": {"temperature_K": 600}, "method": {"name": "the phonons' Boltzmann equation with three-phonon, four-phonon and isotope scattering but none by spins, and wave-like tunnelling between branches, on forces from r²SCAN+U", "program": "The DFT code, phono3py 4.13 and FourPhonon 1.3, with our own scripts for the force constants", "known_error": "In our test of r²SCAN near 300 K on 44 crystals that are bonded in three dimensions, it lay typically 13% above single crystals' measured values and 50% above polycrystals', and one in ten was off by a factor of 2. None of those was a metal or a magnet, or held hydrogen."}, "notes": ["The crystal is taken as perfectly ordered, and any mixing of its elements on one kind of site, as in a solid solution, would usually lower the conductivity, and greatly if their masses differ widely.", "The conductivity is a mean over directions, for the perfect lattice as it is at 0 K, whether or not that survives to this temperature.", "The forces are those of the ferromagnetic state that was calculated, at 0 K. Heat that the spins carry is left out, and so is their scattering of phonons. That scattering would lower the lattice's part, above all where the spins are disordered. In our test at 300 K, MnF₂, MnO and MnTe, and NiO and Fe₂O₃ with a U, came out at 0.7 to 1.4 times their measured conductivities, but Cr₂O₃ at 3.4 times.", "The strongest bonds set the cubic forces' share, which says little of a loosely held atom.", "The carriers' medians are weighted by the heat that each mode carries, and that of the free path needn't be the product of the other two. These medians follow whichever modes still carry the heat, so more scattering can raise them.", "The carriers' speed along a direction is only its part that way, and the figures that name no direction are of the mean.", "Branches are counted from the lowest at each wavevector.", "The phonons' mesh has 350 wavevectors, and a listed mode's share of the heat is that of all its equivalent wavevectors together. The modes nearest Γ also stand for the longer waves that the mesh misses, so their shares, and those of the lowest frequencies, depend on the mesh.", "Tunnelling between branches is in the conductivity, and is left out of the shares of the heat and of the medians.", "An element's sites are numbered in the order in which the structure lists them.", "The heat capacity and the diffusivity too are the vibrations' alone.", "Wavevectors q are in the reciprocal axes of the conventional cell.", "The remaining notes are on the crystal's structure and ground state.", "In our tests on oxides, the gap in r²SCAN with a U missed measured ones by 0.5 eV on average, and was about as often too wide as too narrow.", "r²SCAN+U can choose the wrong magnetic order, or give one to a crystal that really has none.", "With a U, an order of the d orbitals can distort a crystal far more than it really does."], "caution": "Some of these results are doubtful; see the notes after them.", "values": {"conductivity_W_per_m_K": 8.5, "conductivity_by_axis_W_per_m_K": {"a": 9.7, "b": 11, "c": 5.3}, "principal_conductivities_W_per_m_K": [5.1, 9.9, 11], "isotopically_pure_conductivity_W_per_m_K": 8.6, "conductivity_in_100_nm_grains_W_per_m_K": 6.6, "conductivity_by_axis_within_one_100_nm_grain_W_per_m_K": {"a": 7.5, "b": 8.1, "c": 4.0}, "frequency_below_which_heat_is_carried_in_100_nm_grains_cm-1": {"50%": 123, "90%": 279}, "percent_of_heat_by_the_lowest_three_branches_in_100_nm_grains": 56, "lattice_thermal_diffusivity_mm2_per_s": 2.2, "isochoric_heat_capacity_MJ_per_m3_K": 3.92, "heat_carriers": {"median_free_path_nm": 19, "median_speed_km_per_s": 4.1, "median_lifetime_ps": 4.1, "percent_of_heat_capacity_that_carries_half_the_heat": 1.2}, "heat_carriers_along_the_best_direction": {"median_speed_km_per_s": 3.2, "median_lifetime_ps": 3.8, "percent_of_heat_capacity_that_carries_half_the_heat": 0.75}, "heat_carriers_along_the_worst_direction": {"median_speed_km_per_s": 2.4, "median_lifetime_ps": 5.3, "percent_of_heat_capacity_that_carries_half_the_heat": 0.53}, "frequency_below_which_heat_is_carried_cm-1": {"50%": 107, "90%": 250}, "percent_of_heat_by_frequency_cm-1": {"0 to 50": 9, "50 to 100": 35, "100 to 150": 27, "150 to 200": 12, "200 to 250": 7, "250 to 300": 4, "300 to 350": 1, "over 350": 5}, "percent_of_heat_by_branch": {"1": 18, "2": 26, "3": 20, "4": 7, "5": 7, "6": 3, "7 to 54": 19}, "modes_that_carry_the_most_heat": [{"branch": 3, "at": "q = (0, 1/5, 0)", "equivalent_wavevectors": 2, "frequency_cm-1": 70, "speed_km_per_s": 8.5, "lifetime_ps": 16, "percent_of_heat": 3.5}, {"branch": 3, "at": "q = (0, 0, 1/5)", "equivalent_wavevectors": 2, "frequency_cm-1": 52, "speed_km_per_s": 7.0, "lifetime_ps": 23, "percent_of_heat": 3.0}, {"branch": 3, "at": "q = (1/7, 0, 0)", "equivalent_wavevectors": 2, "frequency_cm-1": 79, "speed_km_per_s": 7.8, "lifetime_ps": 12, "percent_of_heat": 2.8}, {"branch": 2, "at": "q = (0, 1/5, 0)", "equivalent_wavevectors": 2, "frequency_cm-1": 37, "speed_km_per_s": 4.5, "lifetime_ps": 44, "percent_of_heat": 2.6}, {"branch": 2, "at": "q = (1/7, 1/5, 0)", "equivalent_wavevectors": 4, "frequency_cm-1": 62, "speed_km_per_s": 4.7, "lifetime_ps": 17, "percent_of_heat": 2.2}, {"branch": 3, "at": "q = (1/7, 1/5, 0)", "equivalent_wavevectors": 4, "frequency_cm-1": 104, "speed_km_per_s": 7.5, "lifetime_ps": 6.2, "percent_of_heat": 2.0}, {"branch": 2, "at": "q = (1/7, 0, 0)", "equivalent_wavevectors": 2, "frequency_cm-1": 46, "speed_km_per_s": 4.6, "lifetime_ps": 24, "percent_of_heat": 1.9}, {"branch": 2, "at": "q = (0, 1/5, 1/5)", "equivalent_wavevectors": 4, "frequency_cm-1": 51, "speed_km_per_s": 4.8, "lifetime_ps": 14, "percent_of_heat": 1.6}], "heat_capacity_weighted_anharmonic_linewidth_percent_of_frequency": 1.7, "cubic_forces_at_classical_thermal_displacements_percent_of_harmonic": 17, "four_phonon_percent_of_heat_carrying_phonons_scattering": 6, "tunnelling_percent_of_conductivity": 7}, "structure": {"cell": {"a": 4.844, "b": 8.116, "c": 8.757, "beta": 94.13}, "sites": [["Co", "4e", 0, 0.3319, 0.25], ["Mn", "4a", 0, 0, 0], ["Se", "4e", 0, 0.6627, 0.25], ["O", "8f", 0.1305, 0.4946, 0.6365], ["O", "8f", 0.158, 0.1806, 0.635], ["O", "8f", 0.1752, 0.1741, 0.1314]], "relaxed_in": "r²SCAN+U (U = 2.3 eV on Co and 1.7 eV on Mn)", "starting_structure": "a calculated one from the Alexandria database"}, "ground_state": {"method": "r²SCAN+U", "program": "dft", "energy_above_hull_meV_per_atom": 119, "magnetic_order": "ferromagnetic", "kind_of_order_is_decided_in_this_method": false}, "notes_on_the_results": {"notes": ["The force constants were fitted to the forces in 78 randomly displaced supercells, without the long-range forces of Born charges, which couldn't be calculated.", "The direction of the lowest principal value lies 9° from c.", "The conductivity would be 6% higher without four-phonon scattering, and unchanged in the relaxation-time approximation.", "Our own correction for the longest sound waves, which phono3py's mesh samples poorly, gives 12% of the conductivity.", "The grains' walls are taken to scatter every phonon. The conductivity in grains includes 0.60 W/(m K) of tunnelling, which was calculated again with the walls' scattering added to the modes' widths. The values by axis within one grain include tunnelling.", "Tunnelling isn't calculated again for the mean values without four-phonon scattering and with one isotope of each element, but is held at 0.60 W/(m K).", "By the fitted force constants, the lowest optical mode at Γ is 102 cm⁻¹, moving the atoms mostly along b, with 41% of its kinetic energy on O (14% on O2 and 14% on O1), 31% on Se and 28% on Co; and the lowest mode of the waves that double the cell, at q = (0, 0, 1/2), is 59 cm⁻¹, moving the atoms mostly along b, with 35% of its kinetic energy on O (12% on O1 and 12% on O3), 29% on Se, 22% on Co and 13% on Mn. A mode can be low because its atoms are heavy, so these shares needn't show which atom is held most loosely.", "A separate calculation of its harmonic spectrum, by frozen waves, found no imaginary mode at its own wavevectors.", "The remaining notes are on the crystal's structure and ground state.", "The crystal's relaxation began in space group P-31c with 18 atoms in the primitive cell, and didn't keep that symmetry.", "The gap depends on the magnetic order: on the k-points of the final runs in r²SCAN+U, an order with opposed spins at +15.1 meV per Mn has a gap about 0.5 eV wider than the given order's."]}, "run_times": {"this_property": ["Drawing of randomly displaced supercells: 3 s on 4 vCPUs (AMD EPYC).", "r²SCAN+U single point, 82 runs (spin-polarised): from 53 s (54 atoms, 30 k-points) to 24 min (90 atoms, 64 k-points) on 16 vCPUs, summing to 7.9 h.", "PBEsol+U single point, 4 runs (18 atoms, spin-polarised): from 13 s (32 k-points, light settings) to 36 s (60 k-points) on 4 vCPUs (Intel Xeon), summing to 90 s.", "PBEsol+U single point (18 atoms, 480 k-points, spin-polarised): 37 s on 16 vCPUs (Intel Xeon).", "PBEsol+U search for the lowest filling of the orbitals, 2 runs (18 atoms, 18 k-points, spin-polarised, light settings): 14 s to 1.9 min each on 4 vCPUs (Intel Xeon).", "PBEsol+U relaxation, 2 runs (18 atoms, spin-polarised): 31 s (108 k-points, 7 steps) and 36 s (216 k-points, 4 steps) on 16 vCPUs (Intel Xeon).", "PBEsol+U single point with band energies, 5 runs (18 atoms, 480 k-points, spin-polarised): from 16 s (bands at 15 k-points) to 80 s (bands at 385 k-points) on 16 vCPUs, summing to 3.9 min.", "phono3py and FourPhonon, phonon Boltzmann transport with three-phonon scattering and randomly sampled four-phonon processes, after a fit of force constants to given forces (18 atoms, 350 three-phonon q-points): 4.6 min on 16 vCPUs (AMD EPYC).", "Together these used 130 vCPU-hours."]}}